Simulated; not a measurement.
{"material": "amorphous Ba₀.₈Ga₀.₂O₀.₈N₀.₂ on 3C-SiC", "family": "amorphous insulators on silicon, germanium and other cubic channels", "design": {"channel": "3C-SiC", "host": "Ba", "guest": "Ga", "share": 0.2, "nitrogen": 0.2}, "what": "one periodic stack of amorphous Ba₀.₈Ga₀.₂O₀.₈N₀.₂ and 3C-SiC(001), with two interfaces", "formula": "Ba32Ga8C60N12O46Si70", "method": "A stack is periodic, with two abrupt interfaces on 3C-SiC(001), and has no native oxide, interlayer, hydrogen or fixed charge. Both of the channel's faces end in Si. The insulator has just enough extra anions to take the electrons of the faces' cut bonds. The insulator was melted and quenched between the faces by the learned potential PET-MAD, with every mass set to 25 u, under restraints that keep the channel whole, its back bonds free of anions, the anions apart and the film unpolarised. Then r²SCAN relaxed it for up to about eight steps at one k-point, with the channel's inner planes held, and lined up the two sides by the potentials at their atoms. The insulator's edges are medians over 5 cells of the glass alone, which PET-MAD quenched and r²SCAN relaxed. They are from PBE0 with 1/ε∞ of exact exchange, in one snapshot of PET-MAD's zero-point and 300 K vibrations. The channel's edges are HSE06's at r²SCAN's lattice, with the valence edge raised as spin–orbit coupling raises r²SCAN's. The code is our DFT code, but for the channel's lattice and spin–orbit shift and the glass's ε∞, which are VASP's.", "check_against_measurements": {"summary": "This method failed its check, against internal photoemission from one group on 12 channels and photoemission from seven groups on silicon. Between channels, a change in the insulator's conduction edge over the channel's valence edge was 0.68 eV off (root mean square), where 0.5 was allowed and predicting no change gives 0.70. A change of insulator was 0.69 eV off for electrons, against 0.64, and 0.87 for holes, against 0.92. Without silica, both were about twice as far off as predicting no change. Against internal photoemission, the conduction edges of insulators other than silica lay 0.5 eV too low on silicon, on average, and 0.5 eV too high on germanium. Barriers for holes were 0.7 eV too high on average, and Al₂O₃'s and HfO₂'s on silicon 0.9 to 2.3 eV too high. Nine of the alloy channels weren't compared, SiGe among them. The channel's gap, which the barrier for electrons subtracts, is unchecked, as are the density, the permittivity and the bonds.", "properties": {}}, "caveats": ["The potential feels no long-range field, and it sets where the ions near the interface end up, and so the interface's dipole. Melting eight pairs again in r²SCAN moved their mean barriers by up to 0.7 eV, and the standard errors leave that out.", "A stack has a gap if r²SCAN gives it over 0.3 eV at its one k-point. The others are averaged in, and the mean is unsound if they are the majority.", "By our own rule, a cell is partly crystallised if its cations' strongest Bragg peak is over half a perfect crystal's. Glassy ones have 0.15 to 0.4 of it, and some lie between.", "The hybrid's gaps of these glasses can miss those of real films by about 2 eV either way. Silica's is 9.9 eV against a measured 8.9 (Afanas'ev and Stesmans, 2000)."], "this_stack": {"electron_barrier_ev": -0.431, "hole_barrier_ev": 0.733, "r2scan_gap_at_one_k_point_ev": 1.012}, "mean_of_all_stacks": {"electron_barrier_ev": 0.769, "hole_barrier_ev": -0.463, "percent_with_a_gap": 60.0}, "partly_crystallised": false, "strongest_bragg_peak_of_the_cations": 0.229, "mean_atom_of_the_channel_faces": {"bonds_to_insulator_anions": 2.0, "bonds_to_insulator_cations": 0.0, "bonds_along_the_face": 0.0, "share_with_under_four_bonds": 0.0}, "largest_force_left_ev_angstrom": 0.24, "quench_ps": 13.8, "structure_from_learned_potential": {"lattice_angstrom": [[8.708, 4.354, 0.0], [-4.354, 8.708, 0.0], [0.0, 0.0, 38.019]], "sites_fractional": [["Si", 0.01, 0.0035, 0.3434], ["Si", 0.2949, 0.1, 0.3457], ["Si", 0.1639, 0.3872, 0.3494], ["Si", 0.5265, 0.5007, 0.3467], ["Si", 0.4362, 0.8144, 0.3499], ["Si", 0.7252, 0.9077, 0.3383], ["Si", 0.5963, 0.1977, 0.3432], ["Si", 0.8676, 0.2907, 0.3401], ["Si", 0.7974, 0.5992, 0.336], ["Si", 0.0801, 0.6963, 0.3471], ["C", 0.2444, 0.2527, 0.3179], ["C", 0.3559, 0.9483, 0.3181], ["C", 0.4548, 0.6526, 0.3198], ["C", 0.5482, 0.3507, 0.3154], ["C", 0.6525, 0.0528, 0.3134], ["C", 0.7553, 0.7539, 0.3111], ["C", 0.8422, 0.4458, 0.3113], ["C", 0.9462, 0.1465, 0.3139], ["C", 0.0536, 0.8479, 0.3161], ["C", 0.1469, 0.5473, 0.3192], ["Si", 0.0986, 0.2, 0.2868], ["Si", 0.205, 0.8976, 0.2878], ["Si", 0.3003, 0.5999, 0.2895], ["Si", 0.3953, 0.3026, 0.2877], ["Si", 0.5001, 0.9999, 0.2865], ["Si", 0.5984, 0.7014, 0.2861], ["Si", 0.6934, 0.3976, 0.2847], ["Si", 0.8003, 0.1003, 0.2849], ["Si", 0.9071, 0.8018, 0.2849], ["Si", 0.0002, 0.4981, 0.2863], ["C", 0.15, 0.05, 0.2577], ["C", 0.45, 0.15, 0.2577], ["C", 0.35, 0.45, 0.2577], ["C", 0.65, 0.55, 0.2577], ["C", 0.55, 0.85, 0.2577], ["C", 0.85, 0.95, 0.2577], ["C", 0.75, 0.25, 0.2577], ["C", 0.05, 0.35, 0.2577], ["C", 0.95, 0.65, 0.2577], ["C", 0.25, 0.75, 0.2577], ["Si", 0.0, 0.0, 0.229], ["Si", 0.3, 0.1, 0.229], ["Si", 0.2, 0.4, 0.229], ["Si", 0.5, 0.5, 0.229], ["Si", 0.4, 0.8, 0.229], ["Si", 0.7, 0.9, 0.229], ["Si", 0.6, 0.2, 0.229], ["Si", 0.9, 0.3, 0.229], ["Si", 0.8, 0.6, 0.229], ["Si", 0.1, 0.7, 0.229], ["C", 0.25, 0.25, 0.2004], ["C", 0.35, 0.95, 0.2004], ["C", 0.45, 0.65, 0.2004], ["C", 0.55, 0.35, 0.2004], ["C", 0.65, 0.05, 0.2004], ["C", 0.75, 0.75, 0.2004], ["C", 0.85, 0.45, 0.2004], ["C", 0.95, 0.15, 0.2004], ["C", 0.05, 0.85, 0.2004], ["C", 0.15, 0.55, 0.2004], ["Si", 0.1, 0.2, 0.1718], ["Si", 0.2, 0.9, 0.1718], ["Si", 0.3, 0.6, 0.1718], ["Si", 0.4, 0.3, 0.1718], ["Si", 0.5, 1.0, 0.1718], ["Si", 0.6, 0.7, 0.1718], ["Si", 0.7, 0.4, 0.1718], ["Si", 0.8, 0.1, 0.1718], ["Si", 0.9, 0.8, 0.1718], ["Si", 1.0, 0.5, 0.1718], ["C", 0.15, 0.05, 0.1432], ["C", 0.45, 0.15, 0.1432], ["C", 0.35, 0.45, 0.1432], ["C", 0.65, 0.55, 0.1432], ["C", 0.55, 0.85, 0.1432], ["C", 0.85, 0.95, 0.1432], ["C", 0.75, 0.25, 0.1432], ["C", 0.05, 0.35, 0.1432], ["C", 0.95, 0.65, 0.1432], ["C", 0.25, 0.75, 0.1432], ["Si", 0.0, 0.0, 0.1145], ["Si", 0.3, 0.1, 0.1145], ["Si", 0.2, 0.4, 0.1145], ["Si", 0.5, 0.5, 0.1145], ["Si", 0.4, 0.8, 0.1145], ["Si", 0.7, 0.9, 0.1145], ["Si", 0.6, 0.2, 0.1145], ["Si", 0.9, 0.3, 0.1145], ["Si", 0.8, 0.6, 0.1145], ["Si", 0.1, 0.7, 0.1145], ["C", 0.25, 0.25, 0.0859], ["C", 0.35, 0.95, 0.0859], ["C", 0.45, 0.65, 0.0859], ["C", 0.55, 0.35, 0.0859], ["C", 0.65, 0.05, 0.0859], ["C", 0.75, 0.75, 0.0859], ["C", 0.85, 0.45, 0.0859], ["C", 0.95, 0.15, 0.0859], ["C", 0.05, 0.85, 0.0859], ["C", 0.15, 0.55, 0.0859], ["Si", 0.1003, 0.201, 0.0568], ["Si", 0.1978, 0.903, 0.0574], ["Si", 0.2981, 0.6047, 0.057], ["Si", 0.4028, 0.3026, 0.0559], ["Si", 0.501, 0.0019, 0.0583], ["Si", 0.5995, 0.6974, 0.058], ["Si", 0.6961, 0.3953, 0.0555], ["Si", 0.8012, 0.0963, 0.057], ["Si", 0.9029, 0.7961, 0.0577], ["Si", 0.0005, 0.4991, 0.057], ["C", 0.1493, 0.0533, 0.0278], ["C", 0.4537, 0.1483, 0.0274], ["C", 0.3508, 0.4564, 0.027], ["C", 0.644, 0.5489, 0.0269], ["C", 0.5528, 0.851, 0.0314], ["C", 0.8562, 0.9443, 0.0293], ["C", 0.747, 0.2404, 0.0262], ["C", 0.0512, 0.3493, 0.0276], ["C", 0.9499, 0.6476, 0.0287], ["C", 0.2463, 0.7563, 0.0294], ["Si", 0.0028, 0.994, 0.9985], ["Si", 0.3018, 0.0964, 0.9999], ["Si", 0.195, 0.4184, 0.9992], ["Si", 0.4856, 0.5345, 0.9971], ["Si", 0.3962, 0.8263, 0.0039], ["Si", 0.7077, 0.8797, 0.0042], ["Si", 0.6076, 0.1591, 0.9965], ["Si", 0.9001, 0.2976, 0.9993], ["Si", 0.8036, 0.587, 0.0008], ["Si", 0.0961, 0.7029, 0.9986], ["O", 0.5975, 0.8605, 0.3627], ["Ga", 0.3074, 0.2437, 0.478], ["Ba", 0.5867, 0.0301, 0.6938], ["Ba", 0.6047, 0.9504, 0.4277], ["O", 0.8377, 0.4022, 0.4543], ["O", 0.6151, 0.7839, 0.7247], ["Ba", 0.5733, 0.474, 0.7425], ["O", 0.651, 0.8387, 0.5372], ["O", 0.3876, 0.81, 0.3906], ["O", 0.7502, 0.7386, 0.9802], ["Ga", 0.4167, 0.0413, 0.6214], ["O", 0.2905, 0.8284, 0.8637], ["O", 0.8336, 0.5547, 0.7405], ["O", 0.6685, 0.0106, 0.9795], ["Ba", 0.381, 0.4512, 0.8392], ["Ba", 0.7565, 0.8262, 0.5957], ["Ba", 0.2784, 0.7513, 0.9294], ["Ga", 0.9707, 0.9419, 0.8007], ["O", 0.0982, 0.7404, 0.4727], ["O", 0.9295, 0.7909, 0.6989], ["O", 0.8408, 0.8293, 0.7776], ["Ba", 0.9035, 0.5532, 0.6625], ["Ba", 0.9108, 0.2718, 0.7401], ["O", 0.3421, 0.6283, 0.7302], ["Ba", 0.8686, 0.8838, 0.5004], ["O", 0.0285, 0.3889, 0.5849], ["Ba", 0.8573, 0.817, 0.9156], ["O", 0.0014, 0.348, 0.3612], ["N", 0.0446, 0.8485, 0.9736], ["Ba", 0.8687, 0.2848, 0.5104], ["Ba", 0.4748, 0.442, 0.5895], ["O", 0.861, 0.9491, 0.3637], ["N", 0.1563, 0.5608, 0.9754], ["Ba", 0.5984, 0.3111, 0.4314], ["N", 0.7369, 0.2422, 0.3679], ["Ba", 0.1747, 0.1802, 0.5667], ["O", 0.451, 0.1448, 0.3654], ["O", 0.9203, 0.1197, 0.7975], ["Ba", 0.2745, 0.0982, 0.8585], ["O", 0.4342, 0.2061, 0.8198], ["Ba", 0.5251, 0.0528, 0.5253], ["N", 0.1469, 0.0551, 0.3692], ["Ba", 0.1582, 0.8055, 0.5541], ["Ba", 0.3161, 0.5793, 0.4229], ["N", 0.2857, 0.5033, 0.6406], ["O", 0.5659, 0.2216, 0.9585], ["Ba", 0.0035, 0.2395, 0.4216], ["O", 0.9642, 0.2765, 0.6753], ["Ga", 0.7991, 0.7501, 0.7328], ["Ba", 0.2288, 0.293, 0.6774], ["O", 0.4022, 0.0825, 0.4627], ["O", 0.2628, 0.2575, 0.9772], ["Ba", 0.818, 0.6175, 0.8233], ["Ba", 0.2089, 0.9248, 0.4311], ["O", 0.6745, 0.5623, 0.3628], ["N", 0.0167, 0.6771, 0.6046], ["Ga", 0.8941, 0.5407, 0.5797], ["O", 0.7172, 0.7585, 0.4583], ["O", 0.4887, 0.4685, 0.9575], ["O", 0.2928, 0.9346, 0.5945], ["Ba", 0.1443, 0.5095, 0.5065], ["O", 0.9785, 0.8489, 0.846], ["O", 0.207, 0.393, 0.3903], ["Ba", 0.8296, 0.2304, 0.6188], ["O", 0.6663, 0.2214, 0.7419], ["N", 0.1233, 0.2151, 0.4915], ["O", 0.4476, 0.6905, 0.9814], ["N", 0.4098, 0.4049, 0.4807], ["O", 0.4636, 0.4529, 0.3831], ["O", 0.8797, 0.5731, 0.5314], ["Ga", 0.1542, 0.7734, 0.834], ["O", 0.5603, 0.5757, 0.8023], ["Ba", 0.6304, 0.6062, 0.5062], ["O", 0.1587, 0.598, 0.8166], ["Ba", 0.722, 0.4043, 0.9193], ["O", 0.3647, 0.298, 0.8983], ["Ba", 0.9069, 0.6305, 0.4279], ["O", 0.7311, 0.0942, 0.4823], ["O", 0.6004, 0.9779, 0.6299], ["O", 0.2666, 0.5732, 0.5618], ["Ba", 0.0994, 0.6678, 0.7497], ["Ba", 0.6507, 0.1042, 0.7979], ["O", 0.7799, 0.6135, 0.8872], ["Ga", 0.4045, 0.3044, 0.9437], ["N", 0.3515, 0.9573, 0.9761], ["Ba", 0.4073, 0.7104, 0.6693], ["N", 0.3335, 0.0475, 0.6674], ["O", 0.9502, 0.1468, 0.9789], ["O", 0.1537, 0.8844, 0.7914], ["N", 0.8442, 0.4424, 0.9769], ["O", 0.1372, 0.7221, 0.3859], ["Ba", 0.0848, 0.925, 0.6452], ["O", 0.9256, 0.6426, 0.3602], ["Ba", 0.4357, 0.7764, 0.7773], ["Ga", 0.1632, 0.5429, 0.604], ["O", 0.4385, 0.1868, 0.5885], ["O", 0.9663, 0.0321, 0.5898], ["N", 0.7347, 0.5048, 0.6071]]}, "structure_after_r2scan": {"lattice_angstrom": [[8.708, 4.354, 0.0], [-4.354, 8.708, 0.0], [0.0, 0.0, 38.019]], "sites_fractional": [["Si", 0.0094, 0.0036, 0.3431], ["Si", 0.2957, 0.1009, 0.3451], ["Si", 0.1656, 0.3876, 0.3487], ["Si", 0.526, 0.5023, 0.3461], ["Si", 0.436, 0.8159, 0.3494], ["Si", 0.7247, 0.9068, 0.3383], ["Si", 0.5974, 0.1984, 0.3429], ["Si", 0.8688, 0.2912, 0.3402], ["Si", 0.7979, 0.5987, 0.336], ["Si", 0.0806, 0.6972, 0.3464], ["C", 0.2452, 0.2533, 0.3175], ["C", 0.356, 0.9488, 0.3178], ["C", 0.4546, 0.6537, 0.3197], ["C", 0.5482, 0.3514, 0.3152], ["C", 0.6528, 0.0524, 0.3134], ["C", 0.7554, 0.7535, 0.3112], ["C", 0.8427, 0.4456, 0.3113], ["C", 0.9458, 0.1468, 0.3139], ["C", 0.0532, 0.8483, 0.3158], ["C", 0.148, 0.5479, 0.3191], ["Si", 0.0985, 0.2002, 0.2868], ["Si", 0.2048, 0.8978, 0.2877], ["Si", 0.3006, 0.6002, 0.2893], ["Si", 0.3959, 0.3026, 0.2876], ["Si", 0.5005, 0.9999, 0.2865], ["Si", 0.5988, 0.7018, 0.2861], ["Si", 0.694, 0.398, 0.2847], ["Si", 0.8004, 0.1003, 0.285], ["Si", 0.9066, 0.8015, 0.2849], ["Si", 0.0003, 0.4981, 0.2864], ["C", 0.15, 0.05, 0.2577], ["C", 0.45, 0.15, 0.2577], ["C", 0.35, 0.45, 0.2577], ["C", 0.65, 0.55, 0.2577], ["C", 0.55, 0.85, 0.2577], ["C", 0.85, 0.95, 0.2577], ["C", 0.75, 0.25, 0.2577], ["C", 0.05, 0.35, 0.2577], ["C", 0.95, 0.65, 0.2577], ["C", 0.25, 0.75, 0.2577], ["Si", 0.0, 0.0, 0.229], ["Si", 0.3, 0.1, 0.229], ["Si", 0.2, 0.4, 0.229], ["Si", 0.5, 0.5, 0.229], ["Si", 0.4, 0.8, 0.229], ["Si", 0.7, 0.9, 0.229], ["Si", 0.6, 0.2, 0.229], ["Si", 0.9, 0.3, 0.229], ["Si", 0.8, 0.6, 0.229], ["Si", 0.1, 0.7, 0.229], ["C", 0.25, 0.25, 0.2004], ["C", 0.35, 0.95, 0.2004], ["C", 0.45, 0.65, 0.2004], ["C", 0.55, 0.35, 0.2004], ["C", 0.65, 0.05, 0.2004], ["C", 0.75, 0.75, 0.2004], ["C", 0.85, 0.45, 0.2004], ["C", 0.95, 0.15, 0.2004], ["C", 0.05, 0.85, 0.2004], ["C", 0.15, 0.55, 0.2004], ["Si", 0.1, 0.2, 0.1718], ["Si", 0.2, 0.9, 0.1718], ["Si", 0.3, 0.6, 0.1718], ["Si", 0.4, 0.3, 0.1718], ["Si", 0.5, 1.0, 0.1718], ["Si", 0.6, 0.7, 0.1718], ["Si", 0.7, 0.4, 0.1718], ["Si", 0.8, 0.1, 0.1718], ["Si", 0.9, 0.8, 0.1718], ["Si", 1.0, 0.5, 0.1718], ["C", 0.15, 0.05, 0.1432], ["C", 0.45, 0.15, 0.1432], ["C", 0.35, 0.45, 0.1432], ["C", 0.65, 0.55, 0.1432], ["C", 0.55, 0.85, 0.1432], ["C", 0.85, 0.95, 0.1432], ["C", 0.75, 0.25, 0.1432], ["C", 0.05, 0.35, 0.1432], ["C", 0.95, 0.65, 0.1432], ["C", 0.25, 0.75, 0.1432], ["Si", 0.0, 0.0, 0.1145], ["Si", 0.3, 0.1, 0.1145], ["Si", 0.2, 0.4, 0.1145], ["Si", 0.5, 0.5, 0.1145], ["Si", 0.4, 0.8, 0.1145], ["Si", 0.7, 0.9, 0.1145], ["Si", 0.6, 0.2, 0.1145], ["Si", 0.9, 0.3, 0.1145], ["Si", 0.8, 0.6, 0.1145], ["Si", 0.1, 0.7, 0.1145], ["C", 0.25, 0.25, 0.0859], ["C", 0.35, 0.95, 0.0859], ["C", 0.45, 0.65, 0.0859], ["C", 0.55, 0.35, 0.0859], ["C", 0.65, 0.05, 0.0859], ["C", 0.75, 0.75, 0.0859], ["C", 0.85, 0.45, 0.0859], ["C", 0.95, 0.15, 0.0859], ["C", 0.05, 0.85, 0.0859], ["C", 0.15, 0.55, 0.0859], ["Si", 0.1002, 0.2012, 0.0567], ["Si", 0.1979, 0.9028, 0.0573], ["Si", 0.2982, 0.6045, 0.057], ["Si", 0.4026, 0.3025, 0.0559], ["Si", 0.501, 0.0024, 0.0583], ["Si", 0.599, 0.6977, 0.058], ["Si", 0.696, 0.3956, 0.0555], ["Si", 0.8009, 0.0969, 0.057], ["Si", 0.9027, 0.7967, 0.0578], ["Si", 0.0005, 0.499, 0.057], ["C", 0.1492, 0.0536, 0.0278], ["C", 0.4539, 0.1489, 0.0271], ["C", 0.3502, 0.4561, 0.027], ["C", 0.6433, 0.5493, 0.027], ["C", 0.5521, 0.8513, 0.0314], ["C", 0.8556, 0.9449, 0.0294], ["C", 0.7469, 0.2408, 0.0261], ["C", 0.0511, 0.3492, 0.0275], ["C", 0.9493, 0.6481, 0.0289], ["C", 0.2465, 0.756, 0.0292], ["Si", 0.0025, 0.995, 0.9989], ["Si", 0.302, 0.0956, 0.0], ["Si", 0.1946, 0.4182, 0.9994], ["Si", 0.4852, 0.5348, 0.9976], ["Si", 0.3968, 0.8256, 0.0039], ["Si", 0.7064, 0.8814, 0.0046], ["Si", 0.6085, 0.1604, 0.9964], ["Si", 0.8998, 0.2978, 0.9993], ["Si", 0.8028, 0.5879, 0.0012], ["Si", 0.0954, 0.7022, 0.999], ["O", 0.5971, 0.8606, 0.3629], ["Ga", 0.3106, 0.2683, 0.4797], ["Ba", 0.6035, 0.0647, 0.7006], ["Ba", 0.6006, 0.9681, 0.4266], ["O", 0.8493, 0.4193, 0.4513], ["O", 0.615, 0.805, 0.7273], ["Ba", 0.5843, 0.497, 0.7439], ["O", 0.6653, 0.8715, 0.542], ["O", 0.3863, 0.8149, 0.3903], ["O", 0.7492, 0.7397, 0.9807], ["Ga", 0.434, 0.0769, 0.6294], ["O", 0.2954, 0.8378, 0.8633], ["O", 0.8408, 0.5879, 0.7445], ["O", 0.6687, 0.0108, 0.9791], ["Ba", 0.3759, 0.4633, 0.8412], ["Ba", 0.7706, 0.8642, 0.6006], ["Ba", 0.2715, 0.7544, 0.9307], ["Ga", 0.9656, 0.9636, 0.806], ["O", 0.0875, 0.755, 0.4714], ["O", 0.932, 0.8287, 0.7052], ["O", 0.824, 0.8651, 0.7828], ["Ba", 0.9175, 0.5915, 0.667], ["Ba", 0.9284, 0.2943, 0.7482], ["O", 0.342, 0.6367, 0.7332], ["Ba", 0.8739, 0.9005, 0.5004], ["O", 0.0193, 0.4054, 0.5905], ["Ba", 0.8479, 0.8366, 0.9204], ["O", 0.0038, 0.347, 0.3609], ["N", 0.0441, 0.849, 0.9738], ["Ba", 0.869, 0.3107, 0.5084], ["Ba", 0.4715, 0.4393, 0.5991], ["O", 0.8607, 0.9481, 0.3636], ["N", 0.1556, 0.5605, 0.9752], ["Ba", 0.6068, 0.3323, 0.43], ["N", 0.7371, 0.2437, 0.3678], ["Ba", 0.1662, 0.2136, 0.5687], ["O", 0.4514, 0.1454, 0.365], ["O", 0.9226, 0.1438, 0.8048], ["Ba", 0.2697, 0.1073, 0.8601], ["O", 0.4278, 0.2197, 0.8205], ["Ba", 0.5369, 0.0802, 0.5235], ["N", 0.147, 0.0567, 0.3685], ["Ba", 0.1856, 0.8431, 0.5745], ["Ba", 0.3126, 0.584, 0.4212], ["N", 0.2694, 0.523, 0.6452], ["O", 0.5688, 0.2222, 0.9578], ["Ba", 0.0156, 0.2511, 0.4221], ["O", 0.9911, 0.2458, 0.6847], ["Ga", 0.7982, 0.781, 0.7378], ["Ba", 0.2438, 0.3479, 0.6931], ["O", 0.4009, 0.1048, 0.4638], ["O", 0.2624, 0.2576, 0.9771], ["Ba", 0.8175, 0.6406, 0.8271], ["Ba", 0.2092, 0.9295, 0.4289], ["O", 0.6746, 0.5618, 0.3627], ["N", 0.0053, 0.6873, 0.605], ["Ga", 0.8733, 0.5487, 0.5857], ["O", 0.708, 0.7776, 0.4609], ["O", 0.4893, 0.4686, 0.9578], ["O", 0.3275, 0.9102, 0.6237], ["Ba", 0.1559, 0.5443, 0.5093], ["O", 0.9778, 0.8673, 0.8502], ["O", 0.2091, 0.3925, 0.3899], ["Ba", 0.8386, 0.2454, 0.6283], ["O", 0.6832, 0.2501, 0.7474], ["N", 0.1293, 0.2491, 0.4961], ["O", 0.4471, 0.6901, 0.981], ["N", 0.4117, 0.431, 0.481], ["O", 0.4621, 0.4574, 0.3827], ["O", 0.833, 0.555, 0.5382], ["Ga", 0.1495, 0.7875, 0.8366], ["O", 0.5591, 0.5895, 0.8045], ["Ba", 0.6113, 0.6361, 0.5099], ["O", 0.1441, 0.6127, 0.819], ["Ba", 0.7177, 0.4176, 0.9208], ["O", 0.3671, 0.3042, 0.8985], ["Ba", 0.899, 0.6523, 0.4266], ["O", 0.7381, 0.1107, 0.4801], ["O", 0.6306, 0.0462, 0.6351], ["O", 0.2723, 0.5868, 0.5673], ["Ba", 0.1013, 0.6893, 0.7532], ["Ba", 0.6519, 0.1242, 0.802], ["O", 0.7734, 0.6331, 0.8894], ["Ga", 0.4055, 0.3051, 0.9444], ["N", 0.3513, 0.9566, 0.9762], ["Ba", 0.4114, 0.727, 0.6698], ["N", 0.3668, 0.1389, 0.6739], ["O", 0.95, 0.1467, 0.9787], ["O", 0.1451, 0.9023, 0.7943], ["N", 0.8444, 0.444, 0.9772], ["O", 0.136, 0.727, 0.3853], ["Ba", 0.0981, 0.0009, 0.6636], ["O", 0.9272, 0.6416, 0.3598], ["Ba", 0.4387, 0.7912, 0.7808], ["Ga", 0.1531, 0.552, 0.6065], ["O", 0.4199, 0.1779, 0.5868], ["O", 0.9957, 0.0452, 0.6004], ["N", 0.7309, 0.5148, 0.6201]]}, "definitions": "The barrier for holes is the channel's valence edge less the insulator's, and that for electrons is the insulator's conduction edge less the channel's. By our own rule, the glass's valence edge passes over one filled level for every 20 anions, which in oxides usually puts it 0.2 to 0.7 eV under the highest, and with nitrogen can put it further. Its conduction edge passes over up to as many empty levels that are spread over fewer than ten atoms.", "run_times": ["r²SCAN and HSE06 on the channel's crystal in our DFT code (8 atoms): 9 s on 16 vCPUs (AMD EPYC).", "melt, quench and vibrations of the glass with PET-MAD, 6 runs (100 atoms): 781 to 1,252 s each on 4 vCPUs (Intel Xeon).", "r²SCAN relaxation of the glass in our DFT code, 5 runs (100 atoms): 362 to 1,220 s each on 16 vCPUs (AMD EPYC, Intel Xeon).", "levels of the glass in our DFT code, once with HSE06 and twice with dielectric-dependent PBE0, 5 runs (100 atoms): 340 to 682 s each on 16 vCPUs (AMD EPYC, Intel Xeon).", "r²SCAN relaxation of the glass in our DFT code, with no result: 716 s on 16 vCPUs (Intel Xeon).", "melt and quench of the insulator on the channel with PET-MAD, 10 runs (228 atoms): 716 to 1,786 s each on 16 vCPUs (AMD EPYC, Intel Xeon).", "r²SCAN relaxation of the stack in our DFT code, 10 runs (228 atoms): 194 to 569 s each on 16 vCPUs (Intel Xeon)."]}